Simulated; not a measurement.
{"formula": "C7H12Cl6N6O6", "space_group": "C2", "property": "electric field gradients and quadrupole couplings", "method": {"name": "r²SCAN+rVV10", "program": "dft", "known_error": "In our tests on 74 crystals, 83 quadrupole couplings of various elements lay typically 10% from the measured ones, and within 25% four times in five, though small ones can be far off."}, "notes": ["The gradients are for atoms at rest. Vzz is the tensor's principal value of largest size. A coupling is the size of eQVzz/h, for the isotope's tabulated quadrupole moment Q (Stone, IAEA, INDC(NDS)-0833, 2021). A site's number counts its element's sites in the structure's order.", "Our tests had no ²H, and no ¹⁴N in a molecule. Where water or a CH₃, NH₃ or NH₄ group turns, a measured coupling is an average, and can be far smaller.", "The remaining notes are on the crystal's structure and ground state.", "In a crystal of molecules, the gap in r²SCAN+rVV10 was typically 35 to 45% narrower than by G₀W₀ in our tests."], "caution": "Some of these results are doubtful; see the notes after them.", "values": {"sites": {"C1": {"Vzz_1e21_V_per_m2": 2.39, "asymmetry": 0.49}, "C2": {"Vzz_1e21_V_per_m2": 2.46, "asymmetry": 0.96}, "C3": {"Vzz_1e21_V_per_m2": 3.11, "asymmetry": 0.26}, "C4": {"Vzz_1e21_V_per_m2": -3.21, "asymmetry": 0.22}, "H1": {"Vzz_1e21_V_per_m2": 2.66, "asymmetry": 0.21, "isotope": "2H", "quadrupole_coupling_size_MHz": 0.184, "highest_NQR_line_MHz": 0.147}, "H2": {"Vzz_1e21_V_per_m2": 2.16, "asymmetry": 0.29, "isotope": "2H", "quadrupole_coupling_size_MHz": 0.149, "highest_NQR_line_MHz": 0.123}, "H3": {"Vzz_1e21_V_per_m2": 3.08, "asymmetry": 0.17, "isotope": "2H", "quadrupole_coupling_size_MHz": 0.213, "highest_NQR_line_MHz": 0.169}, "H4": {"Vzz_1e21_V_per_m2": 2.78, "asymmetry": 0.21, "isotope": "2H", "quadrupole_coupling_size_MHz": 0.192, "highest_NQR_line_MHz": 0.154}, "H5": {"Vzz_1e21_V_per_m2": 3.6, "asymmetry": 0.12, "isotope": "2H", "quadrupole_coupling_size_MHz": 0.249, "highest_NQR_line_MHz": 0.194}, "H6": {"Vzz_1e21_V_per_m2": 4.26, "asymmetry": 0.1, "isotope": "2H", "quadrupole_coupling_size_MHz": 0.294, "highest_NQR_line_MHz": 0.228}, "O1": {"Vzz_1e21_V_per_m2": -11.6, "asymmetry": 0.59, "isotope": "17O", "quadrupole_coupling_size_MHz": 7.19, "highest_NQR_line_MHz": 2.04}, "O2": {"Vzz_1e21_V_per_m2": -11.9, "asymmetry": 0.7, "isotope": "17O", "quadrupole_coupling_size_MHz": 7.34, "highest_NQR_line_MHz": 2.04}, "O3": {"Vzz_1e21_V_per_m2": -13.9, "asymmetry": 0.86, "isotope": "17O", "quadrupole_coupling_size_MHz": 8.6, "highest_NQR_line_MHz": 2.33}, "N1": {"Vzz_1e21_V_per_m2": -5.71, "asymmetry": 0.71, "isotope": "14N", "quadrupole_coupling_size_MHz": 2.82, "highest_NQR_line_MHz": 2.62}, "N2": {"Vzz_1e21_V_per_m2": 6.43, "asymmetry": 0.84, "isotope": "14N", "quadrupole_coupling_size_MHz": 3.18, "highest_NQR_line_MHz": 3.05}, "N3": {"Vzz_1e21_V_per_m2": -6.99, "asymmetry": 0.58, "isotope": "14N", "quadrupole_coupling_size_MHz": 3.46, "highest_NQR_line_MHz": 3.09}, "N4": {"Vzz_1e21_V_per_m2": -5.86, "asymmetry": 0.58, "isotope": "14N", "quadrupole_coupling_size_MHz": 2.9, "highest_NQR_line_MHz": 2.59}, "Cl1": {"Vzz_1e21_V_per_m2": 40.0, "asymmetry": 0.03, "Vzz_axis": "towards a neighbouring C", "isotope": "35Cl", "quadrupole_coupling_size_MHz": 79.0, "highest_NQR_line_MHz": 39.5}, "Cl2": {"Vzz_1e21_V_per_m2": 37.5, "asymmetry": 0.06, "Vzz_axis": "towards a neighbouring C", "isotope": "35Cl", "quadrupole_coupling_size_MHz": 74.1, "highest_NQR_line_MHz": 37.1}, "Cl3": {"Vzz_1e21_V_per_m2": 38.6, "asymmetry": 0.02, "Vzz_axis": "towards a neighbouring C", "isotope": "35Cl", "quadrupole_coupling_size_MHz": 76.2, "highest_NQR_line_MHz": 38.1}}}, "structure": {"cell": {"a": 17.135, "b": 8.488, "c": 5.929, "beta": 98.25}, "sites": [["C", "2a", 0, 0, 0], ["C", "4c", 0.0376, 0.7566, 0.1745], ["C", "4c", 0.114, 0.2434, 0.5136], ["C", "4c", 0.1659, 0.327, 0.7195], ["H", "4c", 0.0299, 0.2167, 0.1346], ["H", "4c", 0.0669, 0.9838, 0.3145], ["H", "4c", 0.0749, 0.5607, 0.3477], ["H", "4c", 0.101, 0.7373, 0.4957], ["H", "4c", 0.1376, 0.9428, 0.7202], ["H", "4c", 0.1806, 0.8009, 0.8484], ["O", "4c", 0.0816, 0.3322, 0.363], ["O", "4c", 0.1103, 0.0962, 0.5217], ["O", "4c", 0.1305, 0.8342, 0.7671], ["N", "2a", 0, 0.154, 0], ["N", "2a", 0, 0.6765, 0], ["N", "4c", 0.0379, 0.9184, 0.1776], ["N", "4c", 0.0759, 0.681, 0.3498], ["Cl", "4c", 0.1061, 0.4622, 0.843], ["Cl", "4c", 0.207, 0.1889, 0.9322], ["Cl", "4c", 0.2442, 0.4286, 0.6124]], "relaxed_in": "r²SCAN+rVV10", "starting_structure": "a measured one from the Crystallography Open Database"}, "ground_state": {"method": "r²SCAN+rVV10", "program": "dft", "energy_above_hull_meV_per_atom": 134, "magnetic_order": "none"}, "notes_on_the_results": {"notes": ["By Löwdin's projections, Cl1's p orbital along the axis of Vzz holds 1.20 electrons, and the two across it 1.93 each on average; Cl2's p orbital along the axis of Vzz holds 1.25 electrons, and the two across it 1.93 each on average; Cl3's p orbital along the axis of Vzz holds 1.23 electrons, and the two across it 1.94 each on average. These counts move charge from anions to cations, so they compare only between sites with like neighbours, and to about 0.03 electron. In our tests such counts followed large changes of a gradient, but not always those of about 10%.", "Where the asymmetry is near 1, Vzz's sign and axis say little.", "The remaining notes are on the crystal's structure and ground state.", "Its volume ends 6% smaller than in the measured structure from which it began. The calculation leaves out thermal and zero-point expansion."]}, "run_times": {"this_property": ["r²SCAN+rVV10 single point with electric field gradients (37 atoms, 120 k-points): 30 s on 16 vCPUs (AMD EPYC).", "r²SCAN+rVV10 single point (37 atoms, 120 k-points): 35 s on 16 vCPUs (AMD EPYC).", "Together these used 17 vCPU-minutes."]}}